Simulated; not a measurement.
{"formula": "Sc2Mg3Cu2", "space_group": "Cmmm", "property": "electric field gradients and quadrupole couplings", "method": {"name": "r²SCAN", "program": "dft", "known_error": "In our tests on 74 crystals, 83 quadrupole couplings of various elements lay typically 10% from the measured ones, and within 25% four times in five, though small ones can be far off."}, "notes": ["The gradients are for atoms at rest. Vzz is the tensor's principal value of largest size. A coupling is the size of eQVzz/h, for the isotope's tabulated quadrupole moment Q (Stone, IAEA, INDC(NDS)-0833, 2021). A site's number counts its element's sites in the structure's order."], "caution": "Some of these results are doubtful; see the notes after them.", "structure": {"cell": {"a": 4.231, "b": 19.991, "c": 3.259}, "sites": [["Sc", "4i", 0, 0.1775, 0], ["Mg", "2a", 0, 0, 0], ["Mg", "4j", 0, 0.4186, 0.5], ["Cu", "4j", 0, 0.2853, 0.5]], "relaxed_in": "r²SCAN", "starting_structure": "a calculated one from the Alexandria database"}, "values": {"sites": {"Sc": {"Vzz_1e21_V_per_m2": 1.56, "asymmetry": 0.12, "isotope": "45Sc", "quadrupole_coupling_size_MHz": 8.3, "highest_NQR_line_MHz": 1.78}, "Mg1": {"Vzz_1e21_V_per_m2": -0.39, "asymmetry": 0.49, "isotope": "25Mg", "quadrupole_coupling_size_MHz": 1.88, "highest_NQR_line_MHz": 0.541}, "Mg2": {"Vzz_1e21_V_per_m2": -0.97, "asymmetry": 0.5, "isotope": "25Mg", "quadrupole_coupling_size_MHz": 4.69, "highest_NQR_line_MHz": 1.35}, "Cu": {"Vzz_1e21_V_per_m2": 5.31, "asymmetry": 0.77, "Vzz_axis": "along c", "isotope": "63Cu", "quadrupole_coupling_size_MHz": 28.2, "highest_NQR_line_MHz": 15.5}}}, "ground_state": {"method": "r²SCAN", "program": "dft", "energy_above_hull_meV_per_atom": 11, "magnetic_order": "none"}, "notes_on_the_results": {"notes": ["By Löwdin's projections, Cu's d orbitals hold 9.69 electrons, and dxy + dx²−y² − (dxz + dyz)/2 − dz² is −0.01, with z along the axis of Vzz. These counts move charge from anions to cations, so they compare only between sites with like neighbours, and to about 0.03 electron. A positive imbalance makes Vzz more positive, but uneven p orbitals, which aren't counted, often outweigh it.", "At Sc, Mg1 and Mg2, a coarser mesh of k-points may change the gradient by up to a quarter, or by 0.04 × 10²¹ V/m² where it is small."]}, "run_times": {"this_property": ["r²SCAN single point with electric field gradients, 2 runs (7 atoms): 11 s (1,500 k-points) and 20 s (3,060 k-points) on 16 vCPUs (AMD EPYC).", "r²SCAN single point (7 atoms, 704 k-points): 31 s on 4 vCPUs (AMD EPYC).", "Together these used 10 vCPU-minutes."]}}